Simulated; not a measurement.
{"subject": "Diffusion of one Mn adatom on monolayer 1T-HfS₂", "series": ["Adatoms on monolayer 1T-HfS₂, in which the adatom changes", "Mn adatoms on free-standing monolayers, in which the monolayer changes"], "substrate": "The cell has Hf₁₆S₃₂ and one adatom, in 14.53 × 14.53 Å at 60°, and is 18.4 Å high. The sheet is free-standing, with no atom held, and its unstrained r²SCAN+rVV10 lattice constant is 3.634 Å. The clean slab was relaxed in each semilocal method, also from one random shake, which found nothing lower by over 0.02 eV.", "method": {"r²SCAN+rVV10": "Plane-wave PAW in the DFT code, with a cutoff of 510 eV (the middle of a smooth one), 2 × 2 k-points centred on Γ, Gaussian smearing of 0.01 eV extrapolated to zero, and a dipole correction. Spin is collinear, with a free moment. Each site and saddle is converged to 0.03 eV/Å on DFT's own forces, and each saddle's DFT curvature along its path is negative or nearly zero, unless a doubt says otherwise. Forces had an SCF tolerance of 1e-6 eV an atom, which is looser than the default. Each energy had the default, and the program's search for lower electronic states.", "rev-vdW-DF2": "Converged in the same way at its own lattice constant (-0.1%), with a cutoff of 420 eV. Its points began at r²SCAN+rVV10's, and it had no search of its own for other sites or paths.", "PBEsol": "Converged in the same way at its own lattice constant (-1.0%), with a cutoff of 420 eV. Its points began at r²SCAN+rVV10's, and it had no search of its own for other sites or paths.", "HSE06+D3(BJ)": "Single points on r²SCAN+rVV10's structures, at 420 eV, with the search for lower electronic states. D3 has its published weights, under which its coefficients can jump along a path, so the barriers are HSE06's without it. Only each route's highest saddle was repeated.", "search": "The learned potential PET-OMat-S v1.0.0, corrected to this case's 14 r²SCAN+rVV10 points, proposed the structures. From 8 unlike places it found 2 sites and traced 2 paths between sites. Exchange with the surface's atoms isn't covered. Every energy here is DFT's, but which sites a saddle joins, and the stability of each point in other directions, rest on that corrected potential.", "left_out": "The energies have no zero-point or thermal part, and no spin–orbit coupling. The cell is neutral, and the surface has no defects but those named."}, "known_errors": ["Against 87 measured barriers on flat faces, mostly of metals, r²SCAN+rVV10's median error is 26% (0.08 eV), more often too high than too low, which misses our mark of 20%. Between cases that share an adatom or a substrate and differ by over 0.1 eV, it has the right order in 169 of 186 pairs, with a mean error of 47% of the mean difference. The measurements have errors too, and those of different laboratories sometimes differ severalfold. Only 9 of them aren't on metals (Ge(001), Si(001), TiO2(110), graphene), and there the median error is 31% (0.09 eV), or 26% in PBEsol.", "Against 26 measured adsorption energies of metal atoms, nearly all on metals, r²SCAN+rVV10's median error is 26% (0.53 eV; always guessing the measured median gives 15%), and it binds too strongly in 21. That misses our mark of 10%.", "A harder search from other starts, begun on another potential, was made for 10 random cases of this sort. It changed 1 of 8 barriers by over 0.03 eV (+0.03 eV), and 1 more had a value in only one of the searches. Rearranged structures are only met by chance, and it met one over 0.1 eV below the usual search's lowest in none of those cases. In one its lowest site was 0.4 eV (15%) higher.", "In 5 random cases on sheets, a wider cell changed barriers by a mean of 0.01 eV (2% of their mean size) and at most 0.02 eV, and adsorption energies by a mean of 0.03 eV (1% of their mean size) and at most 0.08 eV. In 1 case the larger cell gave no barrier."], "meanings": "An adsorption energy is from the clean slab and the free atom, and is negative where the atom binds. A barrier for hopping is the highest saddle on the lowest route that was found from the adatom's lowest site to a copy of it, less that site's energy. A structure counts as rearranged, and not as a site, if an atom of the slab has left its place, or if the adatom lies over 2 Å below where it would touch the slab from above (by covalent radii).", "doubts": ["Some of these results are doubtful; see the notes after them."], "energies_eV": {"barrier for hopping, in the easiest direction": {"r²SCAN+rVV10": 0.613, "HSE06": 0.516}, "adsorption energy": {"r²SCAN+rVV10": -2.396, "HSE06+D3(BJ)": -1.946}}, "agreement_between_methods": ["The barrier for hopping spans 0.343 eV among these 4 methods, or 51% of their mean size.", "The adsorption energy spans 1.461 eV among these 4 methods, or 56% of their mean size.", "They agree on the sign of each energy that more than one of them gives."], "rates_per_second": {"about": "At 25, 100, 250 and 400 °C, for crossing one copy of that saddle from the site that its barrier counts from, by transition-state theory with no tunnelling or recrossing. Every method takes r²SCAN+rVV10's prefactors, which treat the adatom alone, on a held slab, as a quantum harmonic oscillator. The prefactors haven't been checked against measurements, and an error of 0.1 eV in a barrier changes a rate 49-fold at 25 °C and 5.6-fold at 400 °C.", "hopping, in the easiest direction": {"prefactor": "4.3e12, 4.3e12, 4.3e12, 4.3e12 (from vibrations of 4.3, 6.1 and 6.9 THz at the site, and 5.5 and 7.7 THz across the saddle)", "r²SCAN+rVV10": "1.9e2, 2.3e4, 5.3e6, 1.1e8", "rev-vdW-DF2": "8.7e0, 1.9e3, 9.2e5, 2.8e7", "PBEsol": "1.3e-2, 1.1e1, 2.3e4, 1.6e6", "HSE06": "8.2e3, 4.6e5, 4.6e7, 5.8e8", "fastest_over_slowest": "6.3e5, 4.3e4, 2.0e3, 3.7e2"}}, "routes_in_r²SCAN+rVV10": {"barrier for hopping, in the easiest direction": "Routes of this height span the whole plane. On the corrected potential one of them has 2 moves, of 2.2 and 2.0 Å, and advances by (-1.8, -3.2) Å."}, "sites_and_saddles_in_r²SCAN+rVV10": {"lowest site": {"place": "the site above a chalcogen of the lower plane", "nearest_neighbours_A": "2 S at 2.27, 1 S at 2.31, 1 Hf at 2.98, 1 Hf at 3.17, 1 Hf at 3.18", "height_over_the_clean_slab's_outermost_atom_A": 0.8, "most_displaced_atom_of_the_slab": "S, by 0.11 Å", "adatom's_Bader_charge_e": 0.98, "adatom's_Hirshfeld_moment_muB": 3.91, "cell's_moment_muB": 3.0, "atoms_around_the_adatom_A": "Mn 0.00 0.00 0.00; S 1.80 -1.16 -0.74; S -0.11 2.14 -0.74; S -1.90 -1.09 -0.75; Hf 1.73 1.00 -2.20; Hf -0.07 -2.18 -2.31; Hf -1.92 1.03 -2.32; S -0.06 -0.03 -3.68; S 3.56 2.05 -0.77"}, "saddle of the hop": {"energy_over_the_lowest_site_eV": 0.613, "place": "1.0 Å from the site above Hf", "nearest_neighbours_A": "2 S at 2.24, 1 Hf at 2.81", "height_over_the_clean_slab's_outermost_atom_A": 1.09, "most_displaced_atom_of_the_slab": "S, by 0.15 Å", "adatom's_Bader_charge_e": 0.96, "adatom's_Hirshfeld_moment_muB": 4.14, "cell's_moment_muB": 3.99, "adatom's_rough_share_of_the_motion_along_the_path": 0.92, "atoms_around_the_adatom_A": "Mn 0.00 0.00 0.00; S 0.93 -1.73 -1.08; S -1.04 1.67 -1.08; Hf 0.88 0.51 -2.62; S 2.62 1.51 -1.05; S -2.70 -1.56 -1.05; Hf -0.98 -2.69 -2.59; Hf -2.82 0.49 -2.59; S -0.96 -0.56 -3.98"}, "other site 1": {"energy_over_the_lowest_site_eV": 0.162, "place": "the site above Hf", "nearest_neighbours_A": "3 S at 2.34, 1 Hf at 2.70", "height_over_the_clean_slab's_outermost_atom_A": 1.02, "most_displaced_atom_of_the_slab": "Hf, by 0.25 Å", "adatom's_Bader_charge_e": 0.98, "adatom's_Hirshfeld_moment_muB": 4.08, "cell's_moment_muB": 4.0, "atoms_around_the_adatom_A": "Mn 0.00 0.00 0.00; S 1.82 1.05 -1.03; S -1.82 1.05 -1.03; S 0.00 -2.11 -1.03; Hf 0.00 0.00 -2.70; S 0.00 4.17 -1.01; S 3.61 -2.09 -1.01; S -3.61 -2.09 -1.01"}}, "clean_surface": {"band_edges_on_a_Γ_centred_3x3_mesh_from_the_vacuum_eV": {"r²SCAN+rVV10": [-6.71, -5.08], "HSE06+D3(BJ)": [-7.02, -4.89]}, "the_same_at_the_k_points_of_the_adatom's_runs,_which_can_miss_the_edges": {"r²SCAN+rVV10": [-6.71, -5.08], "HSE06+D3(BJ)": [-7.02, -4.89]}}, "free_atom": {"moment_muB": {"r²SCAN+rVV10": 5.0, "rev-vdW-DF2": 5.0, "PBEsol": 5.0, "HSE06+D3(BJ)": 5.0}}, "notes_on_the_results": {"doubts": ["In r²SCAN+rVV10 the lowest site, saddle of the hop and other site 1 have partly filled or nearly touching levels, so the energy and moment there may depend on the cell and the k-mesh, and no polaron was sought.", "For the saddle of the hop, the program warned in HSE06+D3(BJ) of changed filling.", "For the lowest site and saddle of the hop, the program warned in HSE06+D3(BJ) of excitonic instability.", "For the saddle of the hop, the program warned in HSE06+D3(BJ) that the state's uneven filling of the k-points may be an artefact of exact exchange.", "In HSE06+D3(BJ) the lowest site and saddle of the hop have partly filled or nearly touching levels, so the energy and moment there may depend on the cell and the k-mesh, and no polaron was sought."]}, "run_times": ["r²SCAN+rVV10 scan of a sheet's lattice constant in the DFT code (3 atoms): 15 s on 8 vCPUs (AMD EPYC).", "r²SCAN+rVV10 relaxation of a clean slab (48 atoms): 100 s on 16 vCPUs (AMD EPYC).", "search for sites and paths on the learned potential PET-OMat-S v1.0.0 (49 atoms): 47 s on 8 vCPUs (Intel Xeon).", "r²SCAN+rVV10 single points that steer the search in the DFT code, 3 runs (49 atoms): 120 to 283 s each on 16 vCPUs (AMD EPYC).", "search for sites and paths on the learned potential PET-OMat-S v1.0.0, corrected to the DFT points so far, 2 runs (49 atoms): 130 to 155 s each on 8 vCPUs (AMD EPYC, Intel Xeon).", "r²SCAN+rVV10 points that settle a minimum, and its search for lower states, in the DFT code, 2 runs (49 atoms): 460 to 513 s each on 16 vCPUs (AMD EPYC, Intel Xeon).", "r²SCAN+rVV10 points that settle a saddle, and its search for lower states, in the DFT code (49 atoms): 410 s on 16 vCPUs (AMD EPYC).", "r²SCAN+rVV10 single point of a clean slab, with the search for lower states, in the DFT code (48 atoms): 133 s on 16 vCPUs (AMD EPYC).", "r²SCAN+rVV10 states of a free atom in the DFT code (1 atoms): 39 s on 8 vCPUs (AMD EPYC).", "r²SCAN+rVV10 single point of a clean slab, for its band edges, in the DFT code (48 atoms): 9 s on one H200.", "r²SCAN+rVV10 single points for the adatom's vibrations in the DFT code, 2 runs (49 atoms): 314 s each on 16 vCPUs (AMD EPYC).", "rev-vdW-DF2 scan of a sheet's lattice constant in the DFT code (3 atoms): 22 s on 8 vCPUs (AMD EPYC).", "rev-vdW-DF2 relaxation of a clean slab, 2 runs (48 atoms): 21 to 74 s each on 16 vCPUs (AMD EPYC).", "rev-vdW-DF2 single point of a clean slab, with the search for lower states, in the DFT code (48 atoms): 48 s on 16 vCPUs (AMD EPYC).", "rev-vdW-DF2 states of a free atom in the DFT code (1 atoms): 22 s on 8 vCPUs (AMD EPYC).", "rev-vdW-DF2 points that settle a minimum, and its search for lower states, in the DFT code, 2 runs (49 atoms): 153 to 338 s each on 16 vCPUs (AMD EPYC, Intel Xeon).", "rev-vdW-DF2 points that settle a saddle, and its search for lower states, in the DFT code (49 atoms): 215 s on 16 vCPUs (Intel Xeon).", "PBEsol scan of a sheet's lattice constant in the DFT code (3 atoms): 12 s on 8 vCPUs (AMD EPYC).", "PBEsol relaxation of a clean slab, 2 runs (48 atoms): 11 to 49 s each on 16 vCPUs (AMD EPYC).", "PBEsol single point of a clean slab, with the search for lower states, in the DFT code (48 atoms): 43 s on 16 vCPUs (AMD EPYC).", "PBEsol states of a free atom in the DFT code (1 atoms): 10 s on 8 vCPUs (AMD EPYC).", "PBEsol points that settle a minimum, and its search for lower states, in the DFT code, 2 runs (49 atoms): 332 to 383 s each on 16 vCPUs (AMD EPYC).", "PBEsol points that settle a saddle, and its search for lower states, in the DFT code (49 atoms): 139 s on 16 vCPUs (AMD EPYC).", "HSE06+D3(BJ) single point of a clean slab, with the search for lower states, in the DFT code (48 atoms): 32 s on one H200.", "HSE06+D3(BJ) states of a free atom in the DFT code (1 atoms): 39 s on 8 vCPUs (Intel Xeon).", "HSE06+D3(BJ) single point of a clean slab, for its band edges, in the DFT code (48 atoms): 13 s on one H200.", "HSE06+D3(BJ) single points, with the search for lower states, in the DFT code (49 atoms): 68 s on one H100."]}